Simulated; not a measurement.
{"material": "amorphous SiO₂/largely crystalline HfO₂ with an oxide layer of Hg, at 10.9×10¹⁴ cations/cm²", "family": "thinner and thicker dipole layers between amorphous silica and largely crystalline hafnia", "design": {"dopant": "Hg", "codopant": null, "share": 50, "cations": 12}, "added_cations_1e14_per_cm2": {"Hg": 10.88}, "method": "Learned potentials made this structure. NEP89 quenched the two films, and PET-MAD relaxed them, and then, with every mass set to 25 u, melted the middle of the stack at 5000 K, held it at 3200 K for 4.5 ps, cooled it to 1400 K in 9 ps and then to 100 K, and relaxed it. r²SCAN at 500 eV (PAW, Γ point, dipole correction) then relaxed it for up to 12 steps, towards 0.12 eV/Å. Atoms tagged 0 stayed where the potentials put them, and those tagged 2 moved as one body. The undoped stacks' and crystalline oxides' values were calculated beforehand in the DFT code, with the same PAW files. A threshold shift is the vacuum step of a blank, which is the same stack with a layer of HfO₂, less this stack's. The blank's layer has as many cations as this one. What HSE06 adds to the blank is taken from a blank with eight. No cell was tested for whether bonds still join the silica to the hafnia.", "check_against_measurements": "At this dose the method failed its check. With La, Al and Y, mean shifts from the blank were 0.37 V off, where predicting no shift gives 0.29, though the three came out in the measured order. From the stack with no layer, which wasn't the check's zero, they were 0.20 V off. The measured values were interpolated or scaled from other doses, and the other elements and quantities are unchecked at this one. No measured shift was compared for Hg.", "limits": "There is no silicon channel, gate metal or fixed charge, and the layer was put at the interface by hand. The potentials have no explicit long-range electrostatics. PET-MAD's energies favour large dipoles more than r²SCAN's do, so it probably exaggerates differences between layers. The slab's free faces can set its gap. The melt's height is fixed by an assumed volume for each oxide, which the added thickness mostly repeats.", "note": "This is one small glass. Its step scatters from glass to glass by 0.6 to 1.2 V, depending on the layer, so only the mean of many is a prediction. A state's shares are as the DFT code divides it among the atoms, and another division would give other shares.", "zero_of_the_shifts": "The blank only adds HfO₂ to HfO₂, which should shift nothing, yet its vacuum step lies 0.41 ± 0.05 V from that of the stack with no layer, for an unknown cause. So the zero of these shifts is unsure by about that much, and those from the blank were mostly more negative than the measured ones.", "r2SCAN": {"vacuum_step_hafnia_less_silica_eV": -0.053, "slab_gap_eV": 1.48, "highest_filled_state_shares": {"O": 0.93, "Si": 0.01, "Hf": 0.04, "Hg": 0.02}, "lowest_empty_state_shares": {"O": 0.5, "Si": 0.03, "Hf": 0.02, "Hg": 0.45}, "threshold_shift_V": -1.044, "largest_force_left_eV_per_angstrom": 0.088, "dopants": {"Hg": {"effective_coordination_number": 2.59, "oxygen_bond_angstrom": 2.097, "share_of_its_oxygens_on_Si": 0.56, "share_of_its_oxygens_on_Hf": 0.44}}, "Si_O_Si_bridges": 40, "oxygens_on_one_Si": 16, "O_O_bonds": 0}, "structure_from_the_learned_potentials": {"cell_angstrom": [10.5, 10.5, 31.0], "elements": "O O Si O Si Si Si O O O O Si O O O O O O O Si O Si O Si O Si Si O O Si O Si O O O O O Si O O Si O Si Si O O Si O O O O Si Si O O O Si O Si O O O O O O O O Si O Si Si O O O O O Hf O O Hf Hf Hf O O Hf O O O O O Hf O O Hf Hf Hf Hf O O O O O Hf O Hf O O O Hf O O O O O O O Hf Hf Hf Hf Hf O Hf Hf O O O O O O Hf O O Hf O O O Hf O O Hf O O O Hg Hg Hg O Hg O O O Hg O Hg O O O O Hg O Hg Hg Hg O O Hg Hg", "tags": "101011100100100101101010100100100100001110111010000001001110011101100010112121111111211222211212121111211221211222221111112121111111211112211111111111111111111111111111", "positions_angstrom": [[3.484, 1.289, 10.17], [4.858, 1.587, 7.8], [5.097, 7.037, 9.626], [4.294, 5.002, 6.878], [10.074, 1.238, 10.905], [2.496, 0.845, 11.392], [6.129, 8.646, 16.965], [9.667, 4.363, 6.282], [8.791, 8.791, 8.426], [10.033, 2.706, 10.248], [9.619, 6.216, 7.946], [8.195, 3.984, 6.903], [4.671, 1.243, 14.107], [8.882, 0.385, 5.331], [7.023, 5.058, 6.547], [9.972, 2.141, 15.07], [2.601, 3.229, 6.066], [2.314, 0.275, 14.907], [7.572, 3.447, 11.043], [2.325, 1.642, 6.167], [9.714, 1.309, 12.473], [7.65, 1.052, 6.177], [4.934, 9.19, 17.939], [9.894, 7.629, 8.682], [4.517, 6.409, 11.022], [5.708, 5.776, 7.135], [1.197, 8.036, 6.406], [0.374, 6.485, 12.603], [0.794, 8.129, 8.004], [0.125, 5.529, 6.852], [6.012, 8.305, 10.028], [8.999, 10.402, 8.431], [2.305, 1.253, 7.77], [5.25, 5.84, 13.507], [0.942, 1.291, 5.425], [7.701, 0.554, 7.729], [5.988, 5.991, 8.722], [3.509, 1.893, 8.677], [3.247, 10.231, 12.326], [6.886, 10.246, 11.705], [4.461, 6.946, 12.617], [0.524, 9.231, 5.554], [6.496, 8.701, 11.534], [3.201, 0.748, 13.669], [0.376, 0.911, 21.477], [8.339, 3.732, 8.5], [1.635, 6.231, 13.637], [3.242, 3.494, 8.687], [4.696, 9.592, 7.243], [5.389, 7.23, 6.473], [7.774, 2.646, 6.124], [4.857, 0.524, 6.542], [4.173, 8.086, 7.151], [9.443, 5.157, 10.676], [3.883, 7.493, 8.644], [3.593, 0.827, 5.558], [8.82, 3.796, 10.076], [0.073, 0.5, 17.547], [0.257, 6.071, 10.997], [1.544, 5.079, 7.512], [6.196, 0.616, 5.644], [9.758, 10.029, 14.443], [2.374, 1.87, 12.704], [10.302, 7.454, 10.239], [0.556, 6.672, 5.786], [9.125, 0.314, 9.984], [2.144, 4.681, 13.598], [10.387, 0.167, 5.911], [2.803, 8.039, 6.29], [2.924, 4.26, 7.282], [9.293, 1.05, 14.046], [10.269, 0.291, 7.521], [4.973, 2.691, 22.377], [8.439, 1.0, 22.904], [6.032, 4.447, 23.845], [2.78, 4.77, 16.941], [1.758, 6.193, 24.822], [4.946, 6.166, 22.428], [5.489, 7.799, 20.118], [1.203, 6.254, 17.12], [8.882, 0.946, 20.877], [1.45, 2.684, 21.107], [2.539, 9.547, 19.221], [8.415, 7.908, 22.885], [9.443, 0.944, 24.6], [2.956, 7.819, 21.047], [1.131, 6.563, 15.126], [6.031, 0.946, 23.852], [8.229, 2.694, 24.946], [3.087, 7.945, 24.783], [6.92, 6.199, 23.227], [8.446, 1.315, 18.746], [1.734, 2.739, 18.974], [1.758, 9.69, 24.826], [4.028, 7.934, 22.908], [6.921, 2.695, 23.227], [1.35, 6.194, 21.128], [8.227, 6.189, 24.942], [3.006, 4.286, 20.916], [8.182, 7.897, 19.073], [4.605, 2.643, 18.549], [5.506, 8.69, 15.436], [9.445, 4.445, 24.587], [5.245, 8.354, 12.547], [6.7, 6.472, 19.268], [3.083, 0.942, 24.773], [0.006, 2.686, 23.884], [2.911, 1.001, 21.113], [6.921, 9.696, 23.23], [8.417, 4.478, 22.845], [2.464, 6.136, 22.938], [8.226, 9.69, 24.953], [0.005, 6.192, 23.886], [0.005, 9.69, 23.895], [6.03, 7.946, 23.854], [0.718, 4.44, 25.66], [4.004, 4.426, 22.921], [3.999, 0.95, 22.913], [3.802, 7.794, 19.16], [8.895, 4.485, 20.832], [10.387, 2.344, 18.126], [0.497, 8.055, 21.582], [9.443, 7.945, 24.596], [1.561, 9.741, 21.027], [3.085, 4.446, 24.772], [4.724, 5.708, 18.891], [6.363, 7.037, 17.25], [2.474, 9.67, 22.924], [9.959, 9.666, 19.898], [7.625, 2.644, 21.232], [9.372, 9.353, 17.93], [4.958, 9.703, 22.402], [0.718, 0.945, 25.669], [3.337, 4.296, 18.854], [7.549, 9.459, 17.004], [10.343, 4.307, 17.223], [6.521, 4.434, 15.722], [1.757, 2.692, 24.82], [0.716, 7.939, 25.667], [0.48, 4.391, 21.643], [9.017, 8.012, 20.909], [7.684, 1.311, 14.151], [4.848, 3.247, 11.919], [2.478, 2.725, 22.961], [3.127, 4.188, 11.262], [8.984, 8.684, 13.164], [4.683, 5.808, 16.143], [1.058, 0.579, 10.759], [3.688, 0.75, 18.787], [2.941, 7.117, 13.169], [7.506, 6.226, 21.212], [9.966, 2.788, 20.054], [6.622, 2.265, 18.797], [1.618, 5.394, 10.532], [6.577, 10.153, 14.558], [10.497, 7.814, 17.416], [7.744, 7.709, 11.925], [2.003, 6.09, 19.149], [7.72, 4.649, 19.118], [2.692, 9.146, 16.008], [9.925, 6.196, 20.338], [8.38, 4.42, 16.571], [6.616, 4.812, 12.261], [0.851, 3.371, 14.343], [7.742, 9.771, 21.29], [2.934, 7.469, 17.109], [5.876, 1.512, 11.552], [5.621, 2.886, 14.8]]}, "structure_after_r2SCAN": {"cell_angstrom": [10.5, 10.5, 31.0], "elements": "O O Si O Si Si Si O O O O Si O O O O O O O Si O Si O Si O Si Si O O Si O Si O O O O O Si O O Si O Si Si O O Si O O O O Si Si O O O Si O Si O O O O O O O O Si O Si Si O O O O O Hf O O Hf Hf Hf O O Hf O O O O O Hf O O Hf Hf Hf Hf O O O O O Hf O Hf O O O Hf O O O O O O O Hf Hf Hf Hf Hf O Hf Hf O O O O O O Hf O O Hf O O O Hf O O Hf O O O Hg Hg Hg O Hg O O O Hg O Hg O O O O Hg O Hg Hg Hg O O Hg Hg", "tags": "101011100100100101101010100100100100001110111010000001001110011101100010112121111111211222211212121111211221211222221111112121111111211112211111111111111111111111111111", "positions_angstrom": [[3.467, 1.282, 10.167], [4.858, 1.587, 7.8], [5.111, 7.052, 9.606], [4.294, 5.002, 6.878], [10.05, 1.243, 10.924], [2.458, 0.831, 11.374], [5.975, 8.494, 16.675], [9.667, 4.363, 6.282], [8.791, 8.791, 8.426], [9.991, 2.718, 10.288], [9.619, 6.216, 7.946], [8.195, 3.984, 6.903], [4.579, 1.136, 14.103], [8.882, 0.385, 5.331], [7.023, 5.058, 6.547], [10.087, 2.042, 15.157], [2.601, 3.229, 6.066], [2.182, 0.252, 14.88], [7.54, 3.476, 11.055], [2.325, 1.642, 6.167], [9.747, 1.296, 12.51], [7.65, 1.052, 6.177], [4.816, 9.034, 17.686], [9.894, 7.629, 8.682], [4.528, 6.417, 10.986], [5.708, 5.776, 7.135], [1.197, 8.036, 6.406], [0.365, 6.462, 12.517], [0.794, 8.129, 8.004], [0.125, 5.529, 6.852], [6.022, 8.334, 9.945], [8.999, 10.402, 8.431], [2.305, 1.253, 7.77], [5.277, 5.942, 13.454], [0.942, 1.291, 5.425], [7.701, 0.554, 7.729], [5.988, 5.991, 8.722], [3.509, 1.893, 8.677], [3.13, 10.176, 12.31], [6.863, 10.322, 11.595], [4.459, 7.013, 12.555], [0.524, 9.231, 5.554], [6.484, 8.774, 11.445], [3.1, 0.684, 13.66], [0.248, 0.667, 21.14], [8.339, 3.732, 8.5], [1.622, 6.215, 13.538], [3.242, 3.494, 8.687], [4.696, 9.592, 7.243], [5.389, 7.23, 6.473], [7.774, 2.646, 6.124], [4.857, 0.524, 6.542], [4.173, 8.086, 7.151], [9.402, 5.18, 10.635], [3.883, 7.493, 8.644], [3.593, 0.827, 5.558], [8.786, 3.804, 10.081], [0.05, 0.232, 17.299], [0.242, 6.05, 10.936], [1.544, 5.079, 7.512], [6.196, 0.616, 5.644], [9.793, 9.961, 14.439], [2.354, 1.856, 12.68], [10.314, 7.459, 10.224], [0.556, 6.672, 5.786], [9.109, 0.326, 9.984], [2.143, 4.666, 13.502], [10.387, 0.167, 5.911], [2.803, 8.039, 6.29], [2.924, 4.26, 7.282], [9.354, 0.999, 14.09], [10.269, 0.291, 7.521], [4.84, 2.407, 22.006], [8.285, 0.725, 22.537], [5.884, 4.163, 23.478], [2.662, 4.581, 16.589], [1.609, 5.91, 24.455], [4.806, 5.883, 22.059], [5.397, 7.552, 19.802], [1.036, 6.068, 16.944], [8.76, 0.676, 20.53], [1.336, 2.415, 20.73], [2.408, 9.303, 18.909], [8.254, 7.617, 22.521], [9.294, 0.661, 24.233], [2.813, 7.552, 20.709], [1.035, 6.535, 14.974], [5.882, 0.663, 23.485], [8.08, 2.411, 24.579], [2.939, 7.661, 24.416], [6.772, 5.916, 22.86], [8.326, 0.973, 18.371], [1.634, 2.517, 18.56], [1.61, 9.407, 24.458], [3.895, 7.654, 22.561], [6.773, 2.412, 22.86], [1.201, 5.927, 20.808], [8.078, 5.905, 24.575], [2.896, 3.988, 20.547], [8.049, 7.641, 18.721], [4.528, 2.432, 18.139], [5.381, 8.671, 15.148], [9.296, 4.162, 24.22], [5.2, 8.434, 12.411], [6.571, 6.218, 18.92], [2.935, 0.659, 24.406], [-0.142, 2.403, 23.516], [2.782, 0.749, 20.732], [6.773, 9.413, 22.863], [8.271, 4.195, 22.47], [2.329, 5.846, 22.58], [8.078, 9.407, 24.586], [-0.143, 5.909, 23.519], [-0.144, 9.407, 23.528], [5.882, 7.663, 23.487], [0.57, 4.156, 25.293], [3.867, 4.139, 22.568], [3.858, 0.671, 22.558], [3.703, 7.577, 18.873], [8.771, 4.193, 20.458], [10.314, 2.1, 17.705], [0.353, 7.777, 21.256], [9.295, 7.661, 24.228], [1.406, 9.476, 20.69], [2.937, 4.163, 24.405], [4.614, 5.469, 18.548], [6.161, 6.877, 16.912], [2.336, 9.41, 22.561], [9.833, 9.403, 19.606], [7.501, 2.366, 20.842], [9.229, 9.172, 17.657], [4.815, 9.424, 22.036], [0.569, 0.661, 25.302], [3.236, 4.051, 18.509], [7.423, 9.256, 16.708], [10.282, 4.228, 16.955], [6.483, 4.376, 15.429], [1.608, 2.408, 24.453], [0.568, 7.656, 25.3], [0.336, 4.103, 21.278], [8.882, 7.731, 20.568], [7.76, 1.296, 14.214], [4.814, 3.273, 11.928], [2.34, 2.448, 22.594], [3.106, 4.192, 11.238], [8.964, 8.688, 13.13], [4.482, 5.697, 15.849], [1.03, 0.599, 10.715], [3.548, 0.547, 18.454], [2.927, 7.113, 13.084], [7.37, 5.926, 20.837], [9.85, 2.507, 19.633], [6.51, 1.918, 18.384], [1.58, 5.336, 10.455], [6.57, 10.148, 14.449], [10.368, 7.64, 17.183], [7.726, 7.788, 11.847], [1.89, 5.805, 18.852], [7.618, 4.396, 18.719], [2.462, 9.046, 15.923], [9.798, 5.924, 19.978], [8.304, 4.346, 16.346], [6.591, 4.816, 12.289], [0.929, 3.37, 14.43], [7.605, 9.498, 20.93], [2.803, 7.296, 16.884], [5.819, 1.553, 11.556], [5.505, 2.777, 14.792]]}, "run_times": ["melt and quench of 2 cells with the learned potential PET-MAD, 64 runs (168 atoms): 2,185 to 7,542 s each on 4 vCPUs (AMD EPYC, Intel Xeon).", "r²SCAN relaxation, 117 runs (168 atoms): 182 to 1,627 s each on 16 vCPUs (AMD EPYC, Intel Xeon).", "HSE06 single point, 3 runs (168 atoms): 560 to 1,955 s each on 16 vCPUs (AMD EPYC, Intel Xeon)."]}